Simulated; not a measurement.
{"formula": "FeC6O2N6H8", "space_group": "C2/m", "property": "infrared spectrum", "method": {"name": "r²SCAN+rVV10, from the harmonic vibrations at Γ and the Born charges, with those charges from Berry phases, and with the electronic permittivity in HSE06", "program": "dft", "known_error": "In our tests of r²SCAN on 200 measured infrared and Raman lines of 41 crystals, half of the frequencies were within 1.6% and nine in ten within 7%, soft ones worst, but no intensity was compared with a measurement; none of those tests was on a magnet."}, "notes": ["In our tests HSE06's electronic permittivity was 5% below the measured one in MnO, and 7 to 25% below PBEsol+U's in four oxides.", "By symmetry, the optical modes are 19Ag + 14Bg, seen in Raman spectra alone; and 14Au + 19Bu, seen in infrared spectra alone.", "Only a few kinds of bond are examined in naming a mode's motion, so it may also stretch others.", "The magnetic order has less symmetry than the atoms, and the modes are averaged over its domains, so any splitting that it causes is left out.", "The lines are at their harmonic, transverse frequencies, and a negative one is imaginary. Stability away from Γ wasn't calculated. Intensities are areas, averaged over directions and for a mole of the formula as it's written. A relative one has the largest as 100, and is null where symmetry forbids the line. Brackets give the direction of the field that is absorbed. Only the main shares of the kinetic energy are given.", "Harmonic stretches of bonds to H lie several per cent above the real ones.", "The remaining notes are on the crystal's structure and ground state.", "Without a U, the gap in r²SCAN+rVV10 of a compound with moments on an open d shell can be several times too narrow.", "r²SCAN+rVV10 can choose the wrong magnetic order, or give one to a crystal that really has none."], "caution": "Some of these results are doubtful; see the notes after them.", "values": {"infrared_active_lines": 33, "strongest_line_cm-1": 3278, "its_intensity_km_per_mol": 4896, "total_intensity_km_per_mol": 12135, "highest_polar_longitudinal_frequency_cm-1": 3343, "lines": [{"frequency_cm-1": -35, "symmetry": "Bg", "relative_intensity": null, "raman_active": true, "kinetic_energy": "O 55%, N 29%"}, {"frequency_cm-1": 67, "symmetry": "Au (∥ b)", "relative_intensity": 0, "raman_active": false, "kinetic_energy": "H 48%, C 38%", "motion": "turns CH₄O groups"}, {"frequency_cm-1": 75, "symmetry": "Bg", "relative_intensity": null, "raman_active": true, "kinetic_energy": "N 70%, C 27%"}, {"frequency_cm-1": 84, "symmetry": "Bu (⊥ b)", "relative_intensity": 0, "raman_active": false, "kinetic_energy": "N 56%, C 26%"}, {"frequency_cm-1": 87, "symmetry": "Ag", "relative_intensity": null, "raman_active": true, "kinetic_energy": "C 41%, N 34%, O 15%"}, {"frequency_cm-1": 104, "symmetry": "Au (∥ b)", "relative_intensity": 0, "raman_active": false, "kinetic_energy": "O 54%, N 19%, C 17%", "motion": "shifts CH₄O groups"}, {"frequency_cm-1": 109, "symmetry": "Bg", "relative_intensity": null, "raman_active": true, "kinetic_energy": "C 62%, H 35%", "motion": "turns CH₄O groups"}, {"frequency_cm-1": 114, "symmetry": "Au (∥ b)", "relative_intensity": 0, "raman_active": false, "kinetic_energy": "N 57%, H 21%, C 20%", "motion": "turns C₂N₃ groups"}, {"frequency_cm-1": 124, "symmetry": "Ag", "relative_intensity": null, "raman_active": true, "kinetic_energy": "C 50%, N 36%", "motion": "shifts C₂N₃ groups"}, {"frequency_cm-1": 126, "symmetry": "Bu (⊥ b)", "relative_intensity": 0, "raman_active": false, "kinetic_energy": "C 42%, H 18%, Fe 18%"}, {"frequency_cm-1": 138, "symmetry": "Bg", "relative_intensity": null, "raman_active": true, "kinetic_energy": "H 84%", "motion": "turns CH₄O groups"}, {"frequency_cm-1": 143, "symmetry": "Au (∥ b)", "relative_intensity": 0, "raman_active": false, "kinetic_energy": "H 58%, N 19%", "motion": "turns CH₄O groups"}, {"frequency_cm-1": 160, "symmetry": "Ag", "relative_intensity": null, "raman_active": true, "kinetic_energy": "N 63%, C 30%"}, {"frequency_cm-1": 169, "symmetry": "Bg", "relative_intensity": null, "raman_active": true, "kinetic_energy": "N 48%, O 34%", "motion": "turns C₂N₃ groups"}, {"frequency_cm-1": 177, "symmetry": "Bu (⊥ b)", "relative_intensity": 1, "raman_active": false, "kinetic_energy": "N 60%, C 17%, Fe 15%"}, {"frequency_cm-1": 180, "symmetry": "Bg", "relative_intensity": null, "raman_active": true, "kinetic_energy": "N 68%, C 25%"}, {"frequency_cm-1": 194, "symmetry": "Ag", "relative_intensity": null, "raman_active": true, "kinetic_energy": "C 41%, N 28%, O 25%"}, {"frequency_cm-1": 214, "symmetry": "Ag", "relative_intensity": null, "raman_active": true, "kinetic_energy": "N 52%, C 25%, O 17%"}, {"frequency_cm-1": 227, "symmetry": "Au (∥ b)", "relative_intensity": 3, "raman_active": false, "kinetic_energy": "N 43%, Fe 37%, C 16%"}, {"frequency_cm-1": 232, "symmetry": "Bu (⊥ b)", "relative_intensity": 2, "raman_active": false, "kinetic_energy": "Fe 54%, N 28%, C 15%"}, {"frequency_cm-1": 236, "symmetry": "Bu (⊥ b)", "relative_intensity": 0, "raman_active": false, "kinetic_energy": "Fe 36%, O 23%, C 16%"}, {"frequency_cm-1": 256, "symmetry": "Bu (⊥ b)", "relative_intensity": 0, "raman_active": false, "kinetic_energy": "N 69%, C 17%", "motion": "bends C₂N₃ groups"}, {"frequency_cm-1": 266, "symmetry": "Ag", "relative_intensity": null, "raman_active": true, "kinetic_energy": "N 96%", "motion": "bends C₂N₃ groups"}, {"frequency_cm-1": 275, "symmetry": "Au (∥ b)", "relative_intensity": 1, "raman_active": false, "kinetic_energy": "N 49%, Fe 32%, C 17%", "motion": "stretches Fe–N"}, {"frequency_cm-1": 367, "symmetry": "Ag", "relative_intensity": null, "raman_active": true, "kinetic_energy": "O 75%"}, {"frequency_cm-1": 387, "symmetry": "Bu (⊥ b)", "relative_intensity": 2, "raman_active": false, "kinetic_energy": "O 62%, Fe 19%", "motion": "stretches Fe–O"}, {"frequency_cm-1": 478, "symmetry": "Bg", "relative_intensity": null, "raman_active": true, "kinetic_energy": "C 77%, N 21%", "motion": "bends C₂N₃ groups"}, {"frequency_cm-1": 481, "symmetry": "Au (∥ b)", "relative_intensity": 0, "raman_active": false, "kinetic_energy": "C 72%, N 26%", "motion": "bends C₂N₃ groups"}, {"frequency_cm-1": 526, "symmetry": "Bu (⊥ b)", "relative_intensity": 2, "raman_active": false, "kinetic_energy": "C 61%, N 38%", "motion": "bends C₂N₃ groups"}, {"frequency_cm-1": 529, "symmetry": "Bg", "relative_intensity": null, "raman_active": true, "kinetic_energy": "C 81%, N 19%", "motion": "bends C₂N₃ groups"}, {"frequency_cm-1": 535, "symmetry": "Ag", "relative_intensity": null, "raman_active": true, "kinetic_energy": "C 60%, N 39%", "motion": "bends C₂N₃ groups"}, {"frequency_cm-1": 537, "symmetry": "Au (∥ b)", "relative_intensity": 0, "raman_active": false, "kinetic_energy": "C 82%, N 18%", "motion": "bends C₂N₃ groups"}, {"frequency_cm-1": 673, "symmetry": "Bu (⊥ b)", "relative_intensity": 0, "raman_active": false, "kinetic_energy": "C 69%, N 30%", "motion": "bends C₂N₃ groups"}, {"frequency_cm-1": 677, "symmetry": "Ag", "relative_intensity": null, "raman_active": true, "kinetic_energy": "C 68%, N 32%", "motion": "bends C₂N₃ groups"}, {"frequency_cm-1": 760, "symmetry": "Au (∥ b)", "relative_intensity": 5, "raman_active": false, "kinetic_energy": "H 95%", "motion": "bends CH₄O groups"}, {"frequency_cm-1": 766, "symmetry": "Bg", "relative_intensity": null, "raman_active": true, "kinetic_energy": "H 95%", "motion": "bends CH₄O groups"}, {"frequency_cm-1": 973, "symmetry": "Bu (⊥ b)", "relative_intensity": 4, "raman_active": false, "kinetic_energy": "N 84%, C 16%", "motion": "stretches C–N symmetrically"}, {"frequency_cm-1": 975, "symmetry": "Ag", "relative_intensity": null, "raman_active": true, "kinetic_energy": "N 83%, C 16%", "motion": "stretches C–N symmetrically"}, {"frequency_cm-1": 1029, "symmetry": "Ag", "relative_intensity": null, "raman_active": true, "kinetic_energy": "C 48%, O 46%", "motion": "stretches C–O"}, {"frequency_cm-1": 1035, "symmetry": "Bu (⊥ b)", "relative_intensity": 7, "raman_active": false, "kinetic_energy": "C 48%, O 46%", "motion": "stretches C–O"}, {"frequency_cm-1": 1134, "symmetry": "Bu (⊥ b)", "relative_intensity": 0, "raman_active": false, "kinetic_energy": "H 87%", "motion": "bends CH₄O groups"}, {"frequency_cm-1": 1134, "symmetry": "Ag", "relative_intensity": null, "raman_active": true, "kinetic_energy": "H 86%", "motion": "bends CH₄O groups"}, {"frequency_cm-1": 1188, "symmetry": "Au (∥ b)", "relative_intensity": 0, "raman_active": false, "kinetic_energy": "H 79%, C 17%", "motion": "bends CH₄O groups"}, {"frequency_cm-1": 1189, "symmetry": "Bg", "relative_intensity": null, "raman_active": true, "kinetic_energy": "H 79%, C 17%", "motion": "bends CH₄O groups"}, {"frequency_cm-1": 1363, "symmetry": "Bg", "relative_intensity": null, "raman_active": true, "kinetic_energy": "N 98%", "motion": "stretches C–N antisymmetrically"}, {"frequency_cm-1": 1364, "symmetry": "Au (∥ b)", "relative_intensity": 15, "raman_active": false, "kinetic_energy": "N 97%", "motion": "stretches C–N antisymmetrically"}, {"frequency_cm-1": 1413, "symmetry": "Bu (⊥ b)", "relative_intensity": 3, "raman_active": false, "kinetic_energy": "H 83%", "motion": "bends CH₄O groups"}, {"frequency_cm-1": 1418, "symmetry": "Ag", "relative_intensity": null, "raman_active": true, "kinetic_energy": "H 83%", "motion": "bends CH₄O groups"}, {"frequency_cm-1": 1466, "symmetry": "Bu (⊥ b)", "relative_intensity": 0, "raman_active": false, "kinetic_energy": "H 90%", "motion": "bends CH₄O groups"}, {"frequency_cm-1": 1470, "symmetry": "Ag", "relative_intensity": null, "raman_active": true, "kinetic_energy": "H 91%", "motion": "bends CH₄O groups"}, {"frequency_cm-1": 1483, "symmetry": "Bg", "relative_intensity": null, "raman_active": true, "kinetic_energy": "H 97%", "motion": "bends CH₄O groups"}, {"frequency_cm-1": 1488, "symmetry": "Au (∥ b)", "relative_intensity": 1, "raman_active": false, "kinetic_energy": "H 96%", "motion": "bends CH₄O groups"}, {"frequency_cm-1": 1505, "symmetry": "Bu (⊥ b)", "relative_intensity": 0, "raman_active": false, "kinetic_energy": "H 96%", "motion": "bends CH₄O groups"}, {"frequency_cm-1": 1513, "symmetry": "Ag", "relative_intensity": null, "raman_active": true, "kinetic_energy": "H 96%", "motion": "bends CH₄O groups"}, {"frequency_cm-1": 2232, "symmetry": "Bg", "relative_intensity": null, "raman_active": true, "kinetic_energy": "C 64%, N 36%", "motion": "stretches C–N"}, {"frequency_cm-1": 2251, "symmetry": "Au (∥ b)", "relative_intensity": 83, "raman_active": false, "kinetic_energy": "C 64%, N 36%", "motion": "stretches C–N"}, {"frequency_cm-1": 2294, "symmetry": "Bu (⊥ b)", "relative_intensity": 10, "raman_active": false, "kinetic_energy": "C 66%, N 34%", "motion": "stretches C–N"}, {"frequency_cm-1": 2297, "symmetry": "Ag", "relative_intensity": null, "raman_active": true, "kinetic_energy": "C 66%, N 34%", "motion": "stretches C–N"}, {"frequency_cm-1": 2999, "symmetry": "Bu (⊥ b)", "relative_intensity": 2, "raman_active": false, "kinetic_energy": "H 97%", "motion": "stretches C–H symmetrically"}, {"frequency_cm-1": 3000, "symmetry": "Ag", "relative_intensity": null, "raman_active": true, "kinetic_energy": "H 97%", "motion": "stretches C–H symmetrically"}, {"frequency_cm-1": 3074, "symmetry": "Au (∥ b)", "relative_intensity": 0, "raman_active": false, "kinetic_energy": "H 90%", "motion": "stretches C–H antisymmetrically"}, {"frequency_cm-1": 3075, "symmetry": "Bg", "relative_intensity": null, "raman_active": true, "kinetic_energy": "H 90%", "motion": "stretches C–H antisymmetrically"}, {"frequency_cm-1": 3132, "symmetry": "Ag", "relative_intensity": null, "raman_active": true, "kinetic_energy": "H 91%", "motion": "stretches C–H antisymmetrically"}, {"frequency_cm-1": 3133, "symmetry": "Bu (⊥ b)", "relative_intensity": 0, "raman_active": false, "kinetic_energy": "H 91%", "motion": "stretches C–H antisymmetrically"}, {"frequency_cm-1": 3278, "symmetry": "Bu (⊥ b)", "relative_intensity": 100, "raman_active": false, "kinetic_energy": "H 93%", "motion": "stretches O–H"}, {"frequency_cm-1": 3280, "symmetry": "Ag", "relative_intensity": null, "raman_active": true, "kinetic_energy": "H 93%", "motion": "stretches O–H"}]}, "structure": {"cell": {"a": 11.922, "b": 7.385, "c": 6.346, "beta": 120}, "sites": [["Fe", "2a", 0, 0, 0], ["C", "4i", 0.2325, 0, 0.8823], ["C", "8j", 0.0831, 0.3473, 0.353], ["O", "4i", 0.1869, 0, 0.0523], ["N", "4i", 0.3758, 0, 0.5308], ["N", "8j", 0.0518, 0.2045, 0.264], ["H", "4i", 0.148, 0, 0.7003], ["H", "4i", 0.259, 0, 0.2216], ["H", "8j", 0.2097, 0.3786, 0.0936]], "relaxed_in": "r²SCAN+rVV10", "starting_structure": "a measured one from the Crystallography Open Database"}, "ground_state": {"method": "r²SCAN+rVV10", "program": "dft", "energy_above_hull_meV_per_atom": 306, "magnetic_order": "antiferromagnetic"}, "notes_on_the_results": {"notes": ["The second strongest line, at 2251 cm⁻¹, is 83% as strong as the strongest, so a small error could make them change places.", "The Born charges, as means over directions and each element's atoms, are 2.21 for Fe, 0.92 for C, −1.23 for O, −1.13 for N and 0.19 for H. A line's dipole needn't follow from the mean Born charges, since their principal values run from 1.42 to 2.63 for Fe, from 0.08 to 2.97 for C, from −1.63 to −0.75 for O, from −3.39 to −0.31 for N and from −0.15 to 1.59 for H.", "The polar mode at 67 cm⁻¹ is so soft that a small error in the forces would move it far.", "The lowest vibration at Γ, at 35i cm⁻¹, is too near zero to tell whether the crystal would distort."]}, "run_times": {"this_property": ["r²SCAN+rVV10 finite-difference Γ-point phonons with their ground state, 2 runs (46 atoms, spin-polarised): 76 min (60 k-points) and 78 min (196 k-points) on 16 vCPUs.", "r²SCAN+rVV10 single point with Berry-phase polarisation, 70 runs (46 atoms, 144 k-points, spin-polarised): 58 s to 5.0 min each on 16 vCPUs, summing to 3.1 h.", "HSE06 single point (46 atoms, 18 k-points, spin-polarised): 2.1 min on 16 vCPUs (Intel Xeon).", "HSE06 DFPT permittivity and Born charges with their ground state (46 atoms, 18 k-points, further k-points of its own for the field's response, spin-polarised): 12 min on 32 vCPUs (Intel Xeon).", "Together these used 97 vCPU-hours."]}}